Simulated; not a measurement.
{"fragment": "OH", "formula": "HO", "face": "MnP-type RhSi(011)", "about": "Part of a network of reactions for the thermal atomic layer deposition of RhSi on itself. The slab was cut from the crystal at rev-vdW-DF2's lattice (a = 5.570, b = 3.107, c = 6.393 Å), and is 7.0 Å thick, with its lowest 50% of atoms held and Si outermost. In rev-vdW-DF2 it had the lowest surface energy of 38 endings of 9 low-index faces that aren't polar, each in its smallest cell, at chemical potentials midway between those of the film's equilibria with its two neighbouring solids. In rev-vdW-DF2's tests of this slab with Cl, CO and an adatom, a finer k-mesh than the energies' moved an energy of adsorption by up to 0.02 eV (1.2%), and more held layers by 0.05 eV (3.8%), where the percentages are of those energies' mean size. The film is taken to be this form of the crystal, though it may grow in another, or be amorphous.", "method": "Plane-wave PAW DFT. rev-vdW-DF2 made the structures and vibrations, from starts that learned potentials proposed, and r²SCAN+rVV10, optB88-vdW and RPBE are single points on those structures. optB88-vdW is close kin to rev-vdW-DF2, so their agreement shows little, and RPBE has no dispersion, so it binds large fragments too weakly. A star marks what is adsorbed. Each fragment is alone in its cell on a clean face, where a film that grows is crowded and rough. Energies are electronic, with no zero-point energy unless they say so. The slab is Rh48Si48, with its lowest 48 atoms held, in a cell of 1.58 nm² by 22.5 Å, with a dipole correction. Its k-mesh is 2×2 shifted for structures and 2×2 shifted for energies, which are extrapolated from a Gaussian smearing of 0.2 eV. Each energy had a search for lower electronic states. rev-vdW-DF2's also tested for a magnet, and the other methods have spin only where it found one. Free molecules and solids were relaxed in rev-vdW-DF2 too, in cells and meshes of their own, and each method has one cutoff for them and the slab. Atoms count as bonded within 1.22 times the sum of their covalent radii plus 0.1 Å, and hollows of different stacking aren't told apart. Wavenumbers are with the slab held still, so by the reduced mass the stretch of a bond to one of its atoms is too low, by up to about half where that atom is much the lighter.", "search": "The learned potential PET-MAD relaxed 32 starts, which were made by docking it at random sites. It then tried 16 changes to the lowest. Another learned potential relaxed 48 more starts. DFT relaxed 3 of the proposed structures.", "known_errors": ["Against 9 binding energies of H, O and small molecules on Ru, Rh and Ir, derived from measurements, the mean absolute error was 0.33 eV (29% of the mean size) in rev-vdW-DF2, 0.49 (43%) in r²SCAN+rVV10, 0.33 (29%) in optB88-vdW and 0.29 (25%) in RPBE. In rev-vdW-DF2, all of them were too strong. RPBE's error is mostly that of NH₃ and two alkanes, which it binds too weakly or not at all. In rev-vdW-DF2, 7 differences between them of over 0.2 eV (0.61 on average) were 25% off, and 100% had the right sign. So rev-vdW-DF2 missed our pass mark (0.2 eV and 25%, with differences under 50% off and 85% right in sign). Trends between faces are barely tested. No measured case had a halogen, a precursor or a large ligand, or was on Mo or a compound.", "A random 75 early fragments were searched again, about three times as hard and from another seed. In rev-vdW-DF2 that found a state over 0.1 eV lower (3% of a mean formation energy) in 6 of them, by at most 0.8 eV. The larger ones among them had had about 50 to 65 starts on PET-MAD, where later ones have 112."], "formation_energy_eV": {"reaction": "H2O(g) → OH* + 0.5 H2(g)", "rev-vdW-DF2": -1.22, "r²SCAN+rVV10": -1.35, "optB88-vdW": -1.3, "RPBE": -0.95, "range": "0.40 eV, 33% of their mean size (0.13 eV without RPBE)", "signs": "agree"}, "in_rev-vdW-DF2": {"bonded": "O to 1 Si", "bonds_to_the_slab_Å": {"O1–Si(s)": [1.66]}, "own_bonds_Å": {"O1–H2": 0.97}, "bader_charge_e": -0.8, "bader_charges_e": {"O1": -1.37, "H2": 0.57}, "work_function_eV": {"clean": 4.84, "with_it": 4.88}, "largest_move_of_a_slab_atom_Å": 0.25, "structure_Å": "O1 0.00 0.00 1.90; H2 0.31 0.82 2.31; Si(s) 0.19 -0.09 0.25"}, "run_times": ["a search for a fragment's poses with the learned potential PET-MAD (98 atoms): 318 s on 16 vCPUs (AMD EPYC).", "relaxations with a learned potential, and not DFT (98 atoms): 9 s on one shared H100.", "rev-vdW-DF2 relaxation of a slab, 4 runs (96 to 98 atoms): 34 to 135 s each on 16 vCPUs (AMD EPYC).", "rev-vdW-DF2 single point on a slab, with a search for lower electronic states, 3 runs (96 to 98 atoms): 20 to 238 s each on 16 vCPUs (AMD EPYC).", "r²SCAN+rVV10 single point on a slab, with a search for lower electronic states, 2 runs (96 to 98 atoms): 98 to 129 s each on 16 vCPUs (AMD EPYC).", "optB88-vdW single point on a slab, with a search for lower electronic states, 2 runs (96 to 98 atoms): 34 to 176 s each on 16 vCPUs (AMD EPYC, Intel Xeon).", "RPBE single point on a slab, with a search for lower electronic states, 2 runs (96 to 98 atoms): 19 to 29 s each on 16 vCPUs (AMD EPYC).", "rev-vdW-DF2 force constants of an adsorbate by finite differences in the DFT code (98 atoms): 184 s on 16 vCPUs (AMD EPYC)."]}